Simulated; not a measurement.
{"material": "amorphous SiO₂/largely crystalline HfO₂ with an oxide layer of 50% Ce and 50% Yb, at 3.6×10¹⁴ cations/cm²", "family": "thinner and thicker dipole layers between amorphous silica and largely crystalline hafnia", "design": {"dopant": "Ce", "codopant": "Yb", "share": 50, "cations": 4}, "added_cations_1e14_per_cm2": {"Ce": 1.81, "Yb": 1.81}, "method": "Learned potentials made this structure. NEP89 quenched the two films, and PET-MAD relaxed them, and then, with every mass set to 25 u, melted the middle of the stack at 5000 K, held it at 3200 K for 4.5 ps, cooled it to 1400 K in 9 ps and then to 100 K, and relaxed it. r²SCAN in VASP at 420 eV (PAW, Γ point, dipole correction) then relaxed it for up to 12 steps, towards 0.12 eV/Å. Atoms tagged 0 stayed where the potentials put them, and those tagged 2 moved as one body. A threshold shift is the vacuum step of a blank, which is the same stack with a layer of HfO₂, less this stack's. The learned potential is poor for open 4f shells, so it melted Lu in place of Yb, and only the DFT relaxation tells the two apart. There Yb is trivalent, with its 4f electrons held in the core, so their levels are left out of the gap. Our DFT code has no PAW file of Eu, Gd or Yb with 4f in the core, so VASP calculated these cells. The undoped ones are our DFT code's. The blank's layer has as many cations as this one. What HSE06 adds to the blank is taken from a blank with eight. No cell was tested for whether bonds still join the silica to the hafnia.", "check_against_measurements": "At this dose the method failed its check. With La, Al and Y, mean shifts from the blank were 0.165 V off, where predicting no shift gives 0.166, though the three came out in the measured order. From the stack with no layer, which wasn't the check's zero, they were 0.05 V off. The measured values were interpolated or scaled from other doses, and the other elements and quantities are unchecked at this one. No measured shift was compared for Ce. No measured shift was compared for Yb.", "limits": "There is no silicon channel, gate metal or fixed charge, and the layer was put at the interface by hand. The potentials have no explicit long-range electrostatics. PET-MAD's energies favour large dipoles more than r²SCAN's do, so it probably exaggerates differences between layers. The slab's free faces can set its gap. The melt's height is fixed by an assumed volume for each oxide, which the added thickness mostly repeats.", "note": "This is one small glass. Its step scatters from glass to glass by 0.6 to 1.2 V, depending on the layer, so only the mean of many is a prediction. A state's shares are of its weight inside VASP's PAW spheres, and another division would give other shares.", "zero_of_the_shifts": "The blank only adds HfO₂ to HfO₂, which should shift nothing, yet its vacuum step lies 0.21 ± 0.05 V from that of the stack with no layer, for an unknown cause. So the zero of these shifts is unsure by about that much, and those from the blank were mostly more negative than the measured ones.", "threshold_shift_of_all_cells_V": {"mean": -0.228, "standard_error": 0.074, "cells": 122, "mean_from_the_stack_with_no_layer": -0.015}, "r2SCAN": {"vacuum_step_hafnia_less_silica_eV": -0.588, "slab_gap_eV": 1.44, "highest_filled_state_shares": {"O": 0.92, "Si": 0.0, "Hf": 0.06, "Ce": 0.01, "Yb": 0.0}, "lowest_empty_state_shares": {"O": 0.01, "Si": 0.0, "Hf": 0.0, "Ce": 0.99, "Yb": 0.0}, "threshold_shift_V": -0.399, "largest_force_left_eV_per_angstrom": 0.112, "dopants": {"Ce": {"effective_coordination_number": 4.58, "oxygen_bond_angstrom": 2.21, "share_of_its_oxygens_on_Si": 0.82, "share_of_its_oxygens_on_Hf": 0.36}, "Yb": {"effective_coordination_number": 4.61, "oxygen_bond_angstrom": 2.165, "share_of_its_oxygens_on_Si": 0.91, "share_of_its_oxygens_on_Hf": 0.18}}, "Si_O_Si_bridges": 37, "oxygens_on_one_Si": 21, "O_O_bonds": 0}, "structure_from_the_learned_potentials": {"cell_angstrom": [10.5, 10.5, 28.0], "elements": "O O O O O O Si O O O O Si O Si O O O O O O Si Si O O O Si O O Si Si O O Si O O O Si Si O O O Si O Si O Si O O O O O Si Si Si O O Si Si O Si O Si O Si O O O Si O O O Si O O O Hf O O O Hf Hf Hf O O O Hf Hf O O O O O O O O O O O Hf O O Hf O Hf O Hf O O Hf Hf O O Hf O O Hf Hf Hf O O O O O Hf Hf Hf O O O O O O Hf O O O Hf Hf O O Hf Hf O O Ce O Yb O O O Yb O Ce O O", "tags": "10001101011011010100010001101011110100110100101110011000110110110010001012112222121121221212222111111221211221212112211222212111121221121112221211111111111", "positions_angstrom": [[6.907, 7.981, 14.169], [0.661, 9.747, 8.238], [6.392, 0.08, 5.974], [7.056, 6.276, 7.863], [7.053, 9.671, 10.912], [6.909, 4.095, 9.84], [3.548, 4.322, 8.485], [0.988, 8.323, 12.886], [1.014, 5.761, 5.616], [1.321, 9.65, 10.812], [3.803, 1.651, 15.17], [2.032, 4.522, 5.914], [7.48, 10.041, 15.662], [6.299, 8.834, 9.844], [0.21, 8.219, 6.12], [8.545, 2.025, 9.48], [8.786, 9.761, 6.963], [3.753, 5.517, 9.552], [6.623, 9.384, 8.388], [3.448, 2.837, 9.133], [7.683, 5.137, 8.794], [3.248, 1.501, 13.608], [4.848, 4.446, 7.516], [6.923, 8.059, 6.038], [3.56, 4.6, 5.263], [10.314, 6.052, 9.573], [4.41, 5.79, 12.112], [0.083, 6.417, 8.027], [1.435, 0.066, 9.474], [8.781, 2.547, 7.988], [5.339, 7.632, 10.152], [10.25, 3.563, 13.881], [1.359, 8.09, 11.353], [1.756, 1.83, 12.989], [0.452, 0.403, 5.86], [9.178, 6.023, 14.025], [10.4, 6.648, 6.417], [6.131, 1.59, 6.541], [0.565, 4.666, 9.914], [4.958, 9.67, 15.25], [1.228, 3.154, 5.466], [0.03, 5.195, 13.919], [7.602, 1.926, 7.1], [0.953, 1.858, 6.426], [0.28, 7.274, 10.495], [5.069, 4.354, 5.909], [8.69, 5.974, 9.757], [3.15, 10.341, 13.387], [8.969, 3.53, 11.524], [2.431, 1.623, 7.036], [10.278, 2.245, 7.481], [7.487, 0.351, 12.073], [7.791, 2.916, 10.637], [3.51, 1.493, 8.228], [5.62, 2.829, 5.589], [5.017, 1.381, 7.694], [3.454, 9.276, 14.621], [4.097, 6.541, 10.764], [8.871, 6.285, 5.93], [3.416, 4.886, 16.777], [0.918, 1.501, 10.004], [7.275, 6.494, 6.272], [2.848, 7.543, 11.0], [6.477, 9.47, 14.567], [2.263, 4.556, 7.526], [8.531, 4.134, 7.856], [6.957, 1.796, 11.48], [10.399, 9.663, 6.793], [6.222, 5.468, 5.517], [3.064, 0.186, 9.037], [1.084, 5.254, 12.64], [7.186, 9.444, 6.853], [4.132, 6.688, 19.171], [4.012, 10.284, 22.725], [3.921, 1.634, 18.971], [5.8, 7.676, 18.491], [9.249, 2.637, 20.724], [7.509, 7.843, 22.68], [7.515, 10.286, 22.728], [5.76, 3.884, 22.308], [5.818, 2.826, 18.594], [7.511, 1.226, 21.203], [7.229, 9.117, 18.66], [7.532, 1.476, 19.12], [4.01, 2.591, 22.675], [7.652, 0.145, 17.51], [4.015, 6.471, 21.202], [9.262, 0.107, 20.914], [2.503, 9.727, 15.86], [4.009, 5.034, 22.733], [1.012, 5.604, 15.161], [2.255, 2.63, 20.722], [0.515, 5.03, 22.737], [9.257, 7.884, 20.722], [5.764, 0.108, 20.91], [7.443, 3.898, 18.359], [6.666, 4.894, 14.798], [0.501, 6.825, 18.872], [3.921, 0.405, 17.009], [9.689, 3.852, 16.601], [0.379, 4.083, 18.848], [5.764, 9.136, 22.3], [5.758, 2.634, 20.72], [0.448, 5.389, 17.15], [7.51, 5.035, 22.737], [9.169, 2.97, 18.564], [2.151, 1.377, 17.157], [0.505, 2.588, 22.678], [9.259, 3.885, 22.312], [2.514, 7.821, 18.564], [5.763, 5.355, 20.918], [5.811, 1.336, 17.152], [7.512, 6.474, 21.208], [6.33, 7.064, 16.742], [4.546, 4.186, 17.735], [2.266, 9.133, 22.3], [0.516, 6.468, 21.205], [2.008, 2.689, 18.648], [3.876, 4.804, 15.234], [2.271, 7.88, 20.716], [7.504, 2.592, 22.68], [4.019, 7.841, 22.673], [9.263, 5.358, 20.925], [0.537, 0.142, 17.066], [4.012, 1.222, 21.2], [9.078, 7.762, 18.55], [1.441, 9.387, 18.261], [4.21, 9.097, 18.045], [0.436, 1.447, 19.012], [0.52, 7.839, 22.672], [9.22, 1.47, 17.122], [2.263, 5.352, 20.915], [9.263, 9.137, 22.305], [2.097, 3.956, 17.047], [2.606, 6.318, 17.138], [0.513, 10.28, 22.731], [7.651, 6.515, 15.298], [9.381, 2.371, 15.198], [0.034, 0.639, 15.061], [2.26, 0.104, 20.911], [0.511, 1.22, 21.205], [2.261, 3.884, 22.308], [9.244, 6.617, 16.865], [5.764, 7.883, 20.716], [0.577, 3.209, 11.444], [4.337, 2.466, 12.898], [0.548, 10.404, 13.069], [9.425, 9.47, 17.545], [6.467, 10.444, 13.258], [7.52, 6.637, 19.153], [2.934, 5.929, 13.678], [3.479, 7.787, 14.178], [5.623, 3.184, 14.527], [7.526, 2.261, 14.696], [9.05, 0.31, 12.389]]}, "structure_after_r2SCAN": {"cell_angstrom": [10.5, 10.5, 28.0], "elements": "O O O O O O Si O O O O Si O Si O O O O O O Si Si O O O Si O O Si Si O O Si O O O Si Si O O O Si O Si O Si O O O O O Si Si Si O O Si Si O Si O Si O Si O O O Si O O O Si O O O Hf O O O Hf Hf Hf O O O Hf Hf O O O O O O O O O O O Hf O O Hf O Hf O Hf O O Hf Hf O O Hf O O Hf Hf Hf O O O O O Hf Hf Hf O O O O O O Hf O O O Hf Hf O O Hf Hf O O Ce O Yb O O O Yb O Ce O O", "tags": "10001101011011010100010001101011110100110100101110011000110110110010001012112222121121221212222111111221211221212112211222212111121221121112221211111111111", "positions_angstrom": [[6.92, 7.846, 14.056], [0.661, 9.747, 8.238], [6.392, 0.08, 5.974], [7.056, 6.276, 7.863], [7.152, 9.637, 10.884], [6.906, 4.082, 9.828], [3.548, 4.322, 8.485], [0.991, 8.277, 12.868], [1.014, 5.761, 5.616], [1.327, 9.611, 10.797], [3.85, 1.533, 15.104], [2.032, 4.522, 5.914], [7.527, 9.852, 15.602], [6.346, 8.811, 9.844], [0.21, 8.219, 6.12], [8.554, 2.017, 9.477], [8.786, 9.761, 6.963], [3.744, 5.534, 9.527], [6.623, 9.384, 8.388], [3.448, 2.837, 9.133], [7.683, 5.137, 8.794], [3.294, 1.41, 13.546], [4.848, 4.446, 7.516], [6.923, 8.059, 6.038], [3.56, 4.6, 5.263], [10.316, 6.018, 9.565], [4.434, 5.742, 12.07], [0.083, 6.417, 8.027], [1.444, 0.041, 9.471], [8.781, 2.547, 7.988], [5.364, 7.63, 10.172], [10.282, 3.501, 13.801], [1.385, 8.05, 11.34], [1.797, 1.756, 12.944], [0.452, 0.403, 5.86], [9.228, 5.977, 13.932], [10.4, 6.648, 6.417], [6.131, 1.59, 6.541], [0.534, 4.611, 9.877], [4.998, 9.555, 15.16], [1.228, 3.154, 5.466], [0.071, 5.133, 13.847], [7.602, 1.926, 7.1], [0.953, 1.858, 6.426], [0.317, 7.221, 10.488], [5.069, 4.354, 5.909], [8.693, 5.972, 9.756], [3.185, 10.248, 13.312], [8.954, 3.524, 11.517], [2.431, 1.623, 7.036], [10.278, 2.245, 7.481], [7.543, 0.32, 12.046], [7.784, 2.902, 10.629], [3.51, 1.493, 8.228], [5.62, 2.829, 5.589], [5.017, 1.381, 7.694], [3.489, 9.174, 14.543], [4.124, 6.536, 10.747], [8.871, 6.285, 5.93], [3.465, 4.754, 16.713], [0.914, 1.466, 9.992], [7.275, 6.494, 6.272], [2.88, 7.538, 10.992], [6.516, 9.335, 14.488], [2.263, 4.556, 7.526], [8.531, 4.134, 7.856], [6.974, 1.754, 11.462], [10.399, 9.663, 6.793], [6.222, 5.468, 5.517], [3.064, 0.186, 9.037], [1.136, 5.183, 12.572], [7.186, 9.444, 6.853], [4.199, 6.582, 19.06], [4.078, 10.164, 22.606], [4.0, 1.487, 18.875], [5.868, 7.574, 18.396], [9.315, 2.517, 20.604], [7.575, 7.724, 22.56], [7.58, 10.166, 22.608], [5.826, 3.765, 22.188], [5.887, 2.675, 18.505], [7.577, 1.106, 21.083], [7.305, 9.001, 18.544], [7.59, 1.351, 19.013], [4.076, 2.471, 22.555], [7.742, 0.027, 17.407], [4.081, 6.351, 21.082], [9.328, -0.013, 20.794], [2.55, 9.623, 15.788], [4.075, 4.914, 22.614], [1.058, 5.518, 15.09], [2.321, 2.511, 20.603], [0.581, 4.911, 22.618], [9.323, 7.765, 20.602], [5.83, -0.012, 20.791], [7.494, 3.753, 18.241], [6.763, 4.758, 14.798], [0.562, 6.714, 18.759], [3.988, 0.29, 16.942], [9.747, 3.758, 16.526], [0.444, 3.964, 18.757], [5.83, 9.016, 22.18], [5.823, 2.514, 20.6], [0.502, 5.286, 17.082], [7.576, 4.916, 22.618], [9.23, 2.858, 18.474], [2.23, 1.267, 17.084], [0.571, 2.469, 22.558], [9.325, 3.766, 22.192], [2.584, 7.711, 18.466], [5.829, 5.235, 20.798], [5.877, 1.214, 17.039], [7.578, 6.354, 21.088], [6.398, 6.982, 16.643], [4.554, 4.02, 17.696], [2.331, 9.013, 22.181], [0.581, 6.348, 21.085], [2.081, 2.586, 18.544], [3.973, 4.673, 15.183], [2.337, 7.76, 20.596], [7.57, 2.473, 22.561], [4.085, 7.722, 22.554], [9.329, 5.239, 20.806], [0.614, 0.04, 17.016], [4.077, 1.102, 21.08], [9.129, 7.656, 18.443], [1.521, 9.281, 18.183], [4.271, 8.976, 17.942], [0.506, 1.342, 18.906], [0.586, 7.719, 22.552], [9.283, 1.368, 17.036], [2.329, 5.233, 20.795], [9.328, 9.018, 22.186], [2.128, 3.838, 16.936], [2.667, 6.191, 17.058], [0.579, 10.16, 22.611], [7.7, 6.417, 15.22], [9.471, 2.285, 15.143], [0.119, 0.574, 15.011], [2.326, -0.015, 20.792], [0.576, 1.101, 21.085], [2.327, 3.765, 22.188], [9.295, 6.51, 16.772], [5.83, 7.764, 20.596], [0.57, 3.166, 11.429], [4.393, 2.372, 12.846], [0.593, 10.343, 13.046], [9.503, 9.371, 17.456], [6.532, 10.366, 13.22], [7.581, 6.529, 19.045], [2.992, 5.806, 13.657], [3.504, 7.682, 14.107], [5.717, 3.022, 14.502], [7.632, 2.112, 14.644], [9.116, 0.319, 12.347]]}, "run_times": ["melt and quench of 2 cells with the learned potential PET-MAD, 64 runs (155 atoms): 1,972 to 4,486 s each on 4 vCPUs (AMD EPYC, Intel Xeon).", "r²SCAN relaxation in VASP, 128 runs (155 atoms): 1,279 to 12,850 s each on 16 vCPUs (AMD EPYC, Intel Xeon).", "HSE06 single point in VASP, 4 runs (155 atoms): 1,274 to 2,523 s each on 16 vCPUs (AMD EPYC, Intel Xeon)."]}